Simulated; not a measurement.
{"formula": "MgHgS2", "space_group": "P3m1", "property": "phonon spectrum", "method": {"name": "harmonic phonons by finite displacements in r²SCAN", "program": "The DFT code for the forces and phonopy 4.13 for the interpolation, with our own scripts for the force constants and sums", "known_error": "In our tests of r²SCAN on insulators without moments, the highest optical frequency at Γ, without any longitudinal shift, was typically 1.3% from the measured one (91 crystals) and the entropy at 298 K 1.2% (62), with nine in ten within about 6 and 4%, but one soft polar mode was 30% too low."}, "notes": ["The force constants are from frozen waves at 8 distinct wavevectors, on a superlattice that is at least 13 Å across.", "The LO–TO splitting is from Born charges and ε∞ found by perturbation theory with r²SCAN.", "The optical frequencies at Γ are without the shift of the longitudinal modes.", "The sums over the modes are given whether or not the crystal survives to each temperature, and leave out anharmonicity and thermal expansion.", "An instability between the calculated wavevectors could be missed, as could a weak one to a uniform strain.", "The Debye temperature is that of a Debye spectrum with the same mean frequency, and can lie far from the usual one, which rests on the sound waves.", "The dispersion's lines are in the reciprocal axes of the conventional cell, and run from Γ up to the wave that doubles the primitive cell. A point with * is interpolated, which is least sure for the lowest branches, and can make a real mode imaginary. At ζ = 0 the longitudinal modes have their shift for that direction.", "The values leave out spin–orbit coupling."], "caution": "The crystal's structure or ground state is in some doubt; see the notes after the results.", "values": {"has_imaginary_modes": false, "highest_frequency_cm-1": 379, "optical_frequencies_at_gamma_cm-1": [46, 46, 149, 197, 197, 269, 324, 327, 327], "highest_longitudinal_frequency_at_gamma_cm-1": 378, "frequencies_at_zone_boundary_cm-1": {"M": [21, 40, 73, 101, 162, 233, 238, 270, 281, 317, 321, 326], "A": [23, 23, 58, 58, 70, 172, 194, 194, 274, 326, 326, 379], "L": [24, 31, 57, 109, 163, 232, 237, 273, 286, 308, 321, 336]}, "dispersion_cm-1": {"(ζ, 0, 0)": {"ζ = 0": [0, 0, 0, 46, 50, 149, 197, 232, 269, 324, 327, 366], "ζ = 1/8*": [16, 20, 38, 57, 89, 152, 205, 243, 268, 322, 326, 365], "ζ = 1/4": [22, 34, 56, 80, 141, 169, 221, 260, 267, 318, 323, 360], "ζ = 3/8*": [22, 38, 68, 97, 158, 212, 233, 264, 278, 316, 322, 343], "ζ = 1/2": [21, 40, 73, 101, 162, 233, 238, 270, 281, 317, 321, 326]}, "(ζ, ζ, 0)": {"ζ = 0": [0, 0, 0, 46, 50, 149, 197, 232, 269, 324, 327, 366], "ζ = 1/6*": [30, 35, 58, 103, 145, 177, 232, 260, 268, 317, 326, 353], "ζ = 1/4": [33, 39, 69, 140, 161, 217, 256, 261, 275, 310, 325, 332], "ζ = 1/3*": [33, 40, 73, 158, 165, 231, 260, 271, 272, 303, 321, 328], "ζ = 1/2": [21, 40, 73, 101, 162, 233, 238, 270, 281, 317, 321, 326]}, "(0, 0, ζ)": {"ζ = 0": [0, 0, 0, 46, 46, 162, 197, 197, 289, 327, 327, 378], "ζ = 1/8*": [10, 10, 27, 48, 48, 163, 197, 197, 287, 327, 327, 378], "ζ = 1/4*": [18, 18, 50, 52, 52, 166, 196, 196, 282, 326, 326, 379], "ζ = 3/8*": [22, 22, 56, 56, 65, 170, 195, 195, 276, 326, 326, 379], "ζ = 1/2": [23, 23, 58, 58, 70, 172, 194, 194, 274, 326, 326, 379]}}, "density_of_states": {"bin_width_cm-1": 20, "percent_of_modes": [1, 16, 5, 5, 2, 3, 2, 5, 5, 1, 3, 8, 6, 10, 2, 6, 15, 3, 2]}, "mean_frequency_cm-1": 194, "mean_frequency_by_element_cm-1": {"Mg": 248, "Hg": 57, "S": 236}, "debye_temperature_of_the_mean_frequency_K": 373, "widest_gap_cm-1": 14, "branch_groups": [{"branches": 9, "range_cm-1": [0, 289], "kinetic_energy_percent": {"S": 52, "Hg": 33, "Mg": 15}}, {"branches": 3, "range_cm-1": [303, 379], "kinetic_energy_percent": {"Mg": 55, "S": 45}}], "zero_point_energy_meV_per_atom": 36.1, "vibrational_free_energy_meV_per_atom": {"50 K": 35, "100 K": 29, "200 K": 8, "298 K": -23, "600 K": -161, "1000 K": -402}, "vibrational_entropy_J_per_K_mol_atoms": {"50 K": 6.9, "100 K": 14.1, "200 K": 26.1, "298 K": 34.8, "600 K": 51.4, "1000 K": 63.9}, "isochoric_heat_capacity_J_per_K_mol_atoms": {"50 K": 7.6, "100 K": 13.8, "200 K": 20.5, "298 K": 22.7, "600 K": 24.4, "1000 K": 24.7}, "isochoric_specific_heat_at_298_K_J_per_g_K": 0.315, "mean_on_site_force_constant_N_per_m": {"Mg": 102, "Hg": 72, "S": 117}, "rms_displacement_along_one_axis_at_298_K_Å": {"Mg": 0.123, "Hg": 0.171, "S": 0.124}, "rms_displacement_along_one_axis_at_0_K_Å": {"Mg": 0.061, "Hg": 0.047, "S": 0.055}, "rms_displacement_by_axis_at_298_K_Å": {"Mg": {"c": 0.13, "perpendicular to c": 0.12}, "Hg": {"c": 0.163, "perpendicular to c": 0.175}, "S": {"c": 0.122, "perpendicular to c": 0.125}}}, "structure": {"cell": {"a": 4.108, "c": 6.66}, "sites": [["Mg", "1a", 0, 0, 0], ["Hg", "1b", "1/3", "2/3", 0.4892], ["S", "1a", 0, 0, 0.6309], ["S", "1b", "1/3", "2/3", 0.105]], "relaxed_in": "r²SCAN", "starting_structure": "a calculated one from the Open Quantum Materials Database"}, "ground_state": {"method": "r²SCAN", "program": "dft", "energy_above_hull_meV_per_atom": 40, "magnetic_order": "none"}, "notes_on_the_results": {"notes": ["The zone's boundary is listed only where a wave doubles the cell. The softest mode there has 93% of its kinetic energy on Hg, and moves the atoms mostly perpendicular to c. Hg moves furthest.", "The remaining notes are on the crystal's structure and ground state.", "Another structure of this formula, one from Alexandria in space group Pna2_1, lies 5 meV per atom below the crystal.", "Without spin–orbit coupling, a narrow gap in r²SCAN of a compound of Sb, Te, Hg or Tl can be too wide as well as too narrow."]}, "run_times": {"this_property": ["r²SCAN single point, 29 runs: from 9 s (4 atoms, 288 k-points) to 28 s (8 atoms, 144 k-points) on 4 vCPUs (AMD EPYC), summing to 11 min.", "r²SCAN single point, 28 runs (16 atoms, 72 k-points): 10 to 20 s each on 16 vCPUs (AMD EPYC), summing to 6.4 min.", "r²SCAN DFPT permittivity and Born charges with their ground state (4 atoms, 288 k-points, 1,125-point k-mesh for the density and further k-points of its own for the field's response): 47 s on 4 vCPUs (AMD EPYC).", "phonopy, phonon spectrum and thermal properties from given force constants (4 atoms): 1 s on 4 vCPUs (Intel Xeon).", "phonopy, phonon density of states from given force constants (4 atoms): 1 s on 4 vCPUs (Intel Xeon).", "phonopy, phonon dispersion from given force constants (4 atoms): 1 s on 4 vCPUs (Intel Xeon).", "Together these used 2.5 vCPU-hours."]}}